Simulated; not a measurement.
{"formula": "SnSbSe3", "space_group": "P2_1/m", "property": "band gap", "method": {"name": "HSE06, without phonons or spin–orbit coupling, but for the values that name the coupling", "program": "dft", "known_error": "In our tests HSE06 closed several narrow gaps, of up to 0.3 eV, and an optical one of 0.75 eV. A zero can also be false where the real crystal has a lower symmetry."}, "notes": ["The calculation keeps the crystal's symmetry, so it could miss a gap that needs orbitals or charges to order, or atoms to pair."], "caution": "The crystal's structure or ground state is in some doubt; see the notes after the results.", "values": {"band_gap_eV": 0.0, "band_gap_with_spin_orbit_eV": 0.0}, "structure": {"cell": {"a": 6.93, "b": 3.993, "c": 9.661, "beta": 90.39}, "sites": [["Sn", "2e", 0.0813, 0.25, 0.1878], ["Sb", "2e", 0.4135, 0.25, 0.8027], ["Se", "2e", 0.0792, 0.25, 0.6496], ["Se", "2e", 0.4161, 0.25, 0.3517], ["Se", "2e", 0.7504, 0.25, 0.9983]], "relaxed_in": "r²SCAN+rVV10", "starting_structure": "a calculated one from the Alexandria database"}, "ground_state": {"method": "r²SCAN+rVV10", "program": "dft", "energy_above_hull_meV_per_atom": 45, "band_gap_eV": 0.0, "band_gap_with_spin_orbit_eV": 0.0, "magnetic_order": "none"}, "notes_on_the_results": {"notes": ["When HSE06 is made self-consistent with spin–orbit coupling, there is still no gap.", "The remaining notes are on the crystal's structure and ground state.", "Learned potentials relaxed some other structures of this formula and put them higher, and DFT didn't calculate them, so one may still be lower."]}, "run_times": {"this_property": ["HSE06 single point with band energies (10 atoms, 72 k-points, bands at 10 k-points): 4.9 min on 16 vCPUs (AMD EPYC).", "r²SCAN+SOC single point with band energies (10 atoms, 120 k-points, with a search for the band edges over many further k-points): 29 s on 16 vCPUs (AMD EPYC).", "HSE06+SOC single point with band energies (10 atoms, 72 k-points, bands at 2 k-points): 41 min on 32 vCPUs (AMD EPYC).", "r²SCAN single point (10 atoms, 36 k-points): 9 s on 4 vCPUs (AMD EPYC).", "r²SCAN single point (10 atoms, 336 k-points): 13 s on 16 vCPUs (AMD EPYC).", "r²SCAN single point with band energies (10 atoms, 168 k-points, bands at 252 k-points): 17 s on 16 vCPUs (AMD EPYC).", "Together these used 23 vCPU-hours."]}}